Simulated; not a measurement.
{"formula": "Si2CN4", "space_group": "Aea2", "property": "a dopant's or impurity's charge states, levels and formation energy", "of": {"defect": "Zr on C's site"}, "series": ["Guests on C's site in Si2CN4 (Aea2)", "Zr on C's site in different crystals"], "results": {"r²SCAN": {"method": {"name": "r²SCAN supercell at one k-point, searched from several starting structures in PBEsol, corrected for its size, and set against HSE06's band edges, with the energies of the states that are stable or nearly so from a larger supercell of 168 atoms", "program": "VASP 6.6.1 for the supercells and the alignment of the band edges, and our DFT code for the host's permittivities, gap in HSE06 and competing phases, with our own scripts for the search, the relaxations and the size correction", "known_error": "As it's run here, against 33 measured levels of 4d and 5d metals on a site (21 in Si or Ge), this method was 0.18 eV off on average, or 14% of the gap (35% at worst), and mostly too high, where guessing mid-gap is 26% off. Any that it didn't find in the gap (5) count as at its edge. That passed our mark. The tests of the method as it's run here weren't blind: the calculation, and our rules for which values count, were refined after results on those cases had been seen, though nothing was fitted to them. Localised holes have come out as much as 0.8 eV too deep, which for Zn in Ga₂O₃ was 108% of the measured depth. Formation energies were checked only for 8 interstitial 3d metals in Si, and were 0.43 eV (16%) from measured ones on average, and mostly too low.", "formation_energies": "They are VASP's, all raised by 0.02 eV, which is our DFT code's difference from it on single points at a charge of 0, each with its own elements. That is because VASP's PAW files here are lighter."}, "values": {"host_band_gap_in_HSE06_eV": 5.77, "stable_charges": [2, 1, 0], "further_charges_may_be_stable": true, "transition_levels": [{"charges": "+2/+1", "above_valence_band_eV": null, "below_conduction_band_eV": null}, {"charges": "+1/0", "rests_on": "the carrier's orbital in the distorted cell without it, which avoids self-interaction", "above_valence_band_eV": 2.07, "below_conduction_band_eV": 3.7, "kind": "hole localised at the defect"}], "formation_energy_with_fermi_level_at_valence_band_top_eV": {"+2": 1.99, "+1": 2.16, "0": 4.23}, "formation_energy_with_fermi_level_in_mid_gap_eV": 4.23, "growth_for_these_energies": {"chemical_potentials_from_elements_at_0_K_eV": {"Zr": -4.49, "C": 0.0}, "in_equilibrium_with": ["the phases into which the crystal would decompose, in its place", "elemental C", "solid Zr₂(CN₂)N₂ from our own calculations"]}, "unpaired_electrons": {"+2": 0, "+1": 1, "0": 0}, "capture_of_a_carrier": {"charge_before": 1, "captures": "electron", "zero_phonon_line_eV": 3.7, "relaxation_energy_eV": 0.67, "mean_phonon_energy_meV": 92, "huang_rhys_factor": 7.3, "classical_barrier_to_nonradiative_capture_eV": 3.4, "emission_peak_if_radiative_eV": 3.03, "emission_width_at_300_K_eV": 0.6}}, "bader_charges": {"method": "Bader's partition of r²SCAN's density in our DFT code, on VASP's structures and spins, in units of e. They are usually much smaller than formal charges.", "by_the_cell's_charge": {"+2": {"guest": 2.3, "atom_that_it_replaces": 1.94, "nearest_neighbours": [{"element": "N", "count": 2, "mean_charge": -1.48, "in_the_perfect_crystal": -1.81}]}, "0": {"guest": 2.22, "atom_that_it_replaces": 1.94, "nearest_neighbours": [{"element": "N", "count": 2, "mean_charge": -1.87, "in_the_perfect_crystal": -1.81}]}, "−1": {"guest": 2.26, "atom_that_it_replaces": 1.94, "nearest_neighbours": [{"element": "N", "count": 2, "mean_charge": -1.9, "in_the_perfect_crystal": -1.81}]}, "−2": {"guest": 2.22, "atom_that_it_replaces": 1.94, "nearest_neighbours": [{"element": "C", "count": 1, "mean_charge": 0.88, "in_the_perfect_crystal": 1.94}, {"element": "N", "count": 3, "mean_charge": -1.98, "in_the_perfect_crystal": -1.81}]}, "−4": {"guest": 2.2, "atom_that_it_replaces": 1.94, "nearest_neighbours": [{"element": "N", "count": 2, "mean_charge": -1.97, "in_the_perfect_crystal": -1.81}]}}}, "second_code": {"method": "Our DFT code repeated the stable states in r²SCAN as single points on VASP's structures and spins, with its own PAW files and its own energies of the elements. It then searched each for a lower electronic state, with the spin free and the atoms held. The structures, the band edges, any change in a larger supercell and any hydrogen-like estimate are taken from the first calculation, so those aren't checked. For a localised carrier only the closed shell at its structure was repeated, since its energy is taken from that.", "levels_above_valence_band": {"(+1/0)": {"VASP_eV": 2.07, "dft_eV": 2.05, "difference_as_percent_of_the_gap": -0.4}}, "formation_energy_from_the_elements_in_mid_gap": {"VASP_eV": -0.28, "dft_eV": -0.26, "difference_as_percent": 7.9}, "search_by_charge": {"+2": "It found no state more than 0.05 eV lower.", "0": "It found no state more than 0.05 eV lower.", "−1": "It found no state more than 0.05 eV lower.", "−2": "It found no state more than 0.05 eV lower.", "−4": "It found no state more than 0.05 eV lower."}}}, "HSE06": {"method": {"name": "HSE06 supercell at one k-point, with the atoms relaxed from where r²SCAN left them after a search in PBEsol, and corrected for its size, with r²SCAN's changes of energy in a larger supercell of 168 atoms", "program": "Our DFT code, after the semilocal runs in VASP 6.6.1, with our own scripts for the search, the relaxations and the size correction", "known_error": "As it's run here, against 33 measured levels of 4d and 5d metals on a site (21 in Si or Ge), this method was 0.12 eV off on average, or 10% of the gap (32% at worst), and mostly too high, where guessing mid-gap is 26% off. Any that it didn't find in the gap (6) count as at its edge. That passed our mark. The tests of the method as it's run here weren't blind: the calculation, and our rules for which values count, were refined after results on those cases had been seen, though nothing was fitted to them. It usually binds a localised hole less deeply than the study in r²SCAN does."}, "values": {"host_band_gap_eV": 5.78, "stable_charges": null, "transition_levels": [{"charges": "+2/+1", "above_valence_band_eV": 0.66, "below_conduction_band_eV": 5.12}, {"charges": "+1/0", "above_valence_band_eV": 1.62, "below_conduction_band_eV": 4.16}, {"charges": "0/-2", "above_valence_band_eV": null, "below_conduction_band_eV": null}, {"charges": "-2/-4", "above_valence_band_eV": null, "below_conduction_band_eV": null}]}}, "DD-RSH-CAM": {"method": {"name": "DD-RSH-CAM supercell at one k-point, with the atoms relaxed from where r²SCAN left them after a search in PBEsol, and corrected for its size, with r²SCAN's changes of energy in a larger supercell of 168 atoms", "program": "Our DFT code, after the semilocal runs in VASP 6.6.1, with our own scripts for the search, the relaxations and the size correction", "known_error": "As it's run here, against 31 measured levels of 4d and 5d metals on a site (21 in Si or Ge), this method was 0.17 eV off on average, or 13% of the gap (32% at worst), and mostly too high, where guessing mid-gap is 25% off. Any that it didn't find in the gap (6) count as at its edge. That passed our mark. It gave no value for 2 more. The tests of the method as it's run here weren't blind: the calculation, and our rules for which values count, were refined after results on those cases had been seen, though nothing was fitted to them. Localised holes have come out over 1 eV too deep, which for Li in MgO is over 150% of the measured depth."}, "values": {"host_band_gap_eV": 7.46, "stable_charges": null, "transition_levels": [{"charges": "+3/+2", "above_valence_band_eV": 0.08, "below_conduction_band_eV": 7.38}, {"charges": "+2/+1", "above_valence_band_eV": 1.37, "below_conduction_band_eV": 6.09}, {"charges": "+1/0", "above_valence_band_eV": 2.61, "below_conduction_band_eV": 4.85}, {"charges": "0/-1", "above_valence_band_eV": null, "below_conduction_band_eV": null}, {"charges": "-1/-2", "above_valence_band_eV": null, "below_conduction_band_eV": null}, {"charges": "-2/-4", "above_valence_band_eV": null, "below_conduction_band_eV": null}], "capture_of_a_carrier": {"charge_before": 1, "captures": "electron", "zero_phonon_line_eV": 4.85, "relaxation_energy_eV": 0.96, "mean_phonon_energy_meV": 91, "huang_rhys_factor": 10.5, "classical_barrier_to_nonradiative_capture_eV": 3.97, "emission_peak_if_radiative_eV": 3.89, "emission_width_at_300_K_eV": 0.72}}}}, "formation_energy_from_the_elements_in_mid_gap": {"about": "The guest comes from its element at 0 K, and any atom that it replaces returns to its own, so no compound limits their chemical potentials. The Fermi level is in the middle of HSE06's gap, and each method has its own lowest charge there. The elements have r²SCAN's structures and magnetic orders in each method, but for weak moments and moves worth under 0.05 eV, and any change that r²SCAN found in a larger supercell is added in each. Unless it's noted otherwise, the r²SCAN and rev-vdW-DF2 values are VASP's, shifted by our DFT code's difference from it on single points in r²SCAN. The HSE06 value comes from the same code and supercells as its levels, with no dispersion forces. The rev-vdW-DF2 value comes from single points in VASP on r²SCAN's structures and spins, at each charge within 0.5 eV of the lowest in r²SCAN. HSE06's and rev-vdW-DF2's formation energies haven't been checked against measurements. HSE06's value rests on elemental Zr, and a hybrid is poorly suited to a metal with partly filled d bands.", "r²SCAN": {"program": "VASP, shifted towards our DFT code", "charge": 0, "energy_eV": -0.26}, "HSE06": {"program": "our DFT code", "charge": 0, "energy_eV": 0.03, "by_charge_with_fermi_level_at_valence_band_top_eV": {"+2": -2.25, "+1": -1.59, "0": 0.03}}, "rev-vdW-DF2": {"program": "VASP, shifted towards our DFT code", "charge": 0, "energy_eV": -0.23}, "agreement": {"on_the_sign": "too near zero to tell", "spread_eV": 0.29, "spread_as_percent_of_the_mean_size": 167}}, "explaining_quantities": {"about": "These are for the first supercell, and the charges that came out stable, except those whose energy is only an estimate. Each functional relaxes from the last one's structure, and stops once it's predicted to gain under 8 meV more (16 in r²SCAN, after its first step), so distances may be a few hundredths of an Å off its own minimum, or still the last one's. One k-point can split bonds that should be equal, by as much as 6% for a soft centre in a narrow gap, and so a splitting of that size doesn't show a real distortion. A guest's move off its site may be false too. Orbitals are Kohn–Sham ones at the supercell's one k-point, which misses the band edges, and count from that functional's own valence-band top with no correction for the cell's charge, so they aren't transition levels. The nearest atoms needn't all be bonded.", "host_band_edges_on_r²SCAN's_structure_with_the_mean_potentials_aligned": {"r²SCAN": {"valence_band_top_eV": 0.0, "conduction_band_bottom_eV": 4.94}, "HSE06": {"valence_band_top_eV": -0.61, "conduction_band_bottom_eV": 5.17}}, "host_static_permittivity_in_r²SCAN_principal_values": [5.0, 5.1, 8.9], "r²SCAN": {"moments_and_shares": "within VASP's atomic spheres", "nearest_atoms_of_the_replaced_atom_Å": {"N": [1.21, 1.21]}, "by_charge": {"+2": {"nearest_atoms_Å": {"N": [1.84, 2.16]}, "guest_off_its_site_Å": 1.94, "largest_move_of_a_host_atom_Å": 1.35, "the_cell's_moment_μB": 0, "highest_filled_orbital": {"eV": -0.01, "percent_on_the_guest": 6}, "lowest_empty_orbital": {"eV": 3.26, "percent_on_the_guest": 53}}, "+1": {"nearest_atoms_Å": {"N": [1.9, 1.9]}, "guest_off_its_site_Å": 1.58, "largest_move_of_a_host_atom_Å": 0.54, "percent_of_the_trapped_carrier_on_the_guest": 2}, "0": {"nearest_atoms_Å": {"N": [1.88, 1.88]}, "guest_off_its_site_Å": 1.51, "largest_move_of_a_host_atom_Å": 0.52, "the_cell's_moment_μB": 0, "highest_filled_orbital": {"eV": 1.34, "percent_on_the_guest": 2}, "lowest_empty_orbital": {"eV": 4.4, "percent_on_the_guest": 33}}, "-1": {"is_settled": false, "nearest_atoms_Å": {"N": [1.9, 1.91]}, "guest_off_its_site_Å": 1.42, "largest_move_of_a_host_atom_Å": 0.68, "the_cell's_moment_μB": 1, "moment_on_the_guest_μB": 0.03, "highest_filled_orbital": {"eV": 1.97, "percent_on_the_guest": 7}, "lowest_empty_orbital": {"eV": 4.13, "percent_on_the_guest": 9}}, "-2": {"is_settled": false, "nearest_atoms_Å": {"N": [1.91, 2.21, 2.29], "C": [2.2]}, "guest_off_its_site_Å": 1.83, "largest_move_of_a_host_atom_Å": 1.48, "the_cell's_moment_μB": 0, "highest_filled_orbital": {"eV": 2.09, "percent_on_the_guest": 22}, "lowest_empty_orbital": {"eV": 4.35, "percent_on_the_guest": 38}}, "-4": {"is_settled": false, "nearest_atoms_Å": {"N": [1.92, 1.93]}, "guest_off_its_site_Å": 1.54, "largest_move_of_a_host_atom_Å": 1.03, "the_cell's_moment_μB": 0, "highest_filled_orbital": {"eV": 2.67, "percent_on_the_guest": 18}, "lowest_empty_orbital": {"eV": 3.93, "percent_on_the_guest": 2}}}}, "HSE06": {"moments_and_shares": "Hirshfeld's and Voronoi's, in our DFT code", "nearest_atoms_of_the_replaced_atom_Å": {"N": [1.2, 1.2]}, "by_charge": {"+2": {"is_settled": false, "nearest_atoms_Å": {"N": [1.82, 2.16]}, "guest_off_its_site_Å": 1.91, "largest_move_of_a_host_atom_Å": 1.36, "the_cell's_moment_μB": 0, "highest_filled_orbital": {"eV": -0.01, "percent_on_the_guest": 2}, "lowest_empty_orbital": {"eV": 4.32, "percent_on_the_guest": 37}}, "+1": {"is_settled": false, "nearest_atoms_Å": {"N": [1.89, 1.89]}, "guest_off_its_site_Å": 1.59, "largest_move_of_a_host_atom_Å": 0.55, "the_cell's_moment_μB": 1, "moment_on_the_guest_μB": -0.09, "highest_filled_orbital": {"eV": 0.09, "percent_on_the_guest": 11}, "lowest_empty_orbital": {"eV": 2.44, "percent_on_the_guest": 3}}, "0": {"is_settled": false, "nearest_atoms_Å": {"N": [1.86, 1.86]}, "guest_off_its_site_Å": 1.48, "largest_move_of_a_host_atom_Å": 0.52, "the_cell's_moment_μB": 0, "highest_filled_orbital": {"eV": 1.36, "percent_on_the_guest": 2}, "lowest_empty_orbital": {"eV": 5.39, "percent_on_the_guest": 20}}, "-2": {"is_settled": false, "nearest_atoms_Å": {"N": [1.89, 2.2, 2.27], "C": [2.19]}, "guest_off_its_site_Å": 1.8, "largest_move_of_a_host_atom_Å": 1.47, "the_cell's_moment_μB": 0, "highest_filled_orbital": {"eV": 2.13}, "lowest_empty_orbital": {"eV": 5.23, "percent_on_the_guest": 25}}, "-4": {"is_settled": false, "nearest_atoms_Å": {"N": [1.92, 1.92]}, "guest_off_its_site_Å": 1.51, "largest_move_of_a_host_atom_Å": 1.03, "the_cell's_moment_μB": 0, "highest_filled_orbital": {"eV": 2.69, "percent_on_the_guest": 11}, "lowest_empty_orbital": {"eV": 4.89, "percent_on_the_guest": 2}}}}, "DD-RSH-CAM": {"moments_and_shares": "Hirshfeld's and Voronoi's, in our DFT code", "nearest_atoms_of_the_replaced_atom_Å": {"N": [1.19, 1.19]}, "by_charge": {"+3": {"is_settled": false, "nearest_atoms_Å": {"N": [1.97, 2.14, 2.26, 2.41]}, "guest_off_its_site_Å": 2.03, "largest_move_of_a_host_atom_Å": 1.36, "the_cell's_moment_μB": 1, "moment_on_the_guest_μB": 0.06, "highest_filled_orbital": {"eV": -0.02, "percent_on_the_guest": 0}, "lowest_empty_orbital": {"eV": 3.15, "percent_on_the_guest": 26}}, "+2": {"is_settled": false, "nearest_atoms_Å": {"N": [1.8, 2.19]}, "guest_off_its_site_Å": 1.86, "largest_move_of_a_host_atom_Å": 1.31, "the_cell's_moment_μB": 0, "highest_filled_orbital": {"eV": -0.03, "percent_on_the_guest": 1}, "lowest_empty_orbital": {"eV": 5.99, "percent_on_the_guest": 40}}, "+1": {"is_settled": false, "nearest_atoms_Å": {"N": [1.81, 1.96]}, "guest_off_its_site_Å": 1.55, "largest_move_of_a_host_atom_Å": 0.52, "the_cell's_moment_μB": 1, "moment_on_the_guest_μB": -0.08, "highest_filled_orbital": {"eV": 0.14, "percent_on_the_guest": 11}, "lowest_empty_orbital": {"eV": 4.47, "percent_on_the_guest": 7}}, "0": {"is_settled": false, "nearest_atoms_Å": {"N": [1.85, 1.85]}, "guest_off_its_site_Å": 1.46, "largest_move_of_a_host_atom_Å": 0.48, "the_cell's_moment_μB": 0, "highest_filled_orbital": {"percent_on_the_guest": 2}, "lowest_empty_orbital": {"eV": 7.03, "percent_on_the_guest": 29}}, "-1": {"is_settled": false, "nearest_atoms_Å": {"N": [1.87, 1.88]}, "guest_off_its_site_Å": 1.33, "largest_move_of_a_host_atom_Å": 0.6, "the_cell's_moment_μB": 1, "moment_on_the_guest_μB": 0.04, "highest_filled_orbital": {"eV": 1.95, "percent_on_the_guest": 4}, "lowest_empty_orbital": {"eV": 6.74, "percent_on_the_guest": 8}}, "-2": {"is_settled": false, "nearest_atoms_Å": {"N": [1.88, 2.19, 2.3], "C": [2.19]}, "guest_off_its_site_Å": 1.72, "largest_move_of_a_host_atom_Å": 1.42, "the_cell's_moment_μB": 0, "highest_filled_orbital": {"eV": 2.28}, "lowest_empty_orbital": {"eV": 6.78, "percent_on_the_guest": 29}}, "-4": {"is_settled": false, "nearest_atoms_Å": {"N": [1.9, 1.91]}, "guest_off_its_site_Å": 1.46, "largest_move_of_a_host_atom_Å": 1.03, "the_cell's_moment_μB": 0, "highest_filled_orbital": {"eV": 2.86, "percent_on_the_guest": 11}, "lowest_empty_orbital": {"eV": 6.57, "percent_on_the_guest": 2}}}}}, "structure": {"host": {"relaxed_in": "r²SCAN", "relaxed_by": "our DFT code", "cell": {"a": 5.467, "b": 13.926, "c": 4.85}, "sites": [["Si", "8b", 0.097, 0.2023, 0], ["C", "4a", 0, 0, 0.0491], ["N", "8b", 0.0282, 0.0856, 0.0553], ["N", "8b", 0.1257, 0.228, 0.6543]], "starting_structure": "a calculated one from the Materials Project"}, "defect_in_r²SCAN": {"supercell_vectors_Å": [[10.935, 0.0, 0.0], [5.467, -6.963, -7.274], [5.467, 6.963, -7.274]], "the_16_nearest_atoms_from_the_guest_by_charge_Å": {"+2": [["N", 0.16, 0.7, 1.69], ["N", -0.05, -2.08, 0.57], ["N", 2.25, 0.49, -0.51], ["N", -2.32, 0.69, -0.53], ["C", -2.61, -0.5, -0.69], ["N", 0.19, 0.69, -2.66], ["N", 0.8, 2.69, -0.09], ["Si", 0.63, 2.32, 1.64], ["C", 2.84, -0.6, -0.57], ["C", 0.06, -0.5, -2.97], ["N", -2.72, -1.69, -0.77], ["Si", 2.32, 2.24, -0.8], ["N", -0.56, -3.43, -0.14], ["N", -0.1, -1.68, -3.11], ["N", 3.29, -1.7, -0.56], ["Si", -0.39, -3.36, 1.66]], "+1": [["N", -0.17, 1.35, -1.32], ["N", 0.16, -1.35, -1.32], ["N", 2.09, 1.03, 0.72], ["N", -2.09, -1.03, 0.72], ["C", 2.69, -0.05, 0.81], ["C", -2.7, 0.05, 0.82], ["C", 0.0, 0.0, 3.18], ["N", -0.03, -1.21, 3.14], ["N", 0.04, 1.21, 3.14], ["Si", -0.47, -2.85, -1.81], ["Si", 0.46, 2.85, -1.81], ["N", 3.11, -1.16, 0.92], ["N", -3.11, 1.16, 0.92], ["N", 0.65, 3.21, 1.34], ["N", -0.65, -3.22, 1.34], ["Si", -2.14, -2.8, 0.57]], "0": [["N", 0.18, -1.43, -1.2], ["N", -0.19, 1.43, -1.2], ["N", 2.11, 1.04, 0.79], ["N", -2.11, -1.05, 0.79], ["C", 2.71, -0.04, 0.89], ["C", -2.7, 0.03, 0.9], ["C", 0.01, -0.01, 3.24], ["Si", 0.44, 2.86, -1.71], ["Si", -0.44, -2.86, -1.71], ["N", -0.04, -1.22, 3.19], ["N", 0.05, 1.2, 3.22], ["N", -3.15, 1.13, 1.03], ["N", 3.16, -1.14, 1.01], ["Si", 2.12, 2.81, 0.63], ["Si", -2.12, -2.82, 0.63], ["N", 0.66, 3.26, 1.42]], "-1, not settled": [["N", 0.13, 1.24, 1.44], ["N", 0.43, -1.54, 1.05], ["N", -1.82, -1.38, -0.98], ["N", -2.18, 0.91, -1.0], ["N", 2.27, 0.78, -0.93], ["C", -2.53, -0.32, -1.25], ["Si", 0.75, 2.72, 1.16], ["C", 2.87, -0.3, -1.03], ["Si", -0.12, -3.08, 1.07], ["N", 1.02, 3.13, -0.55], ["C", 0.32, -0.27, -3.54], ["N", 0.41, 0.93, -3.46], ["N", -0.41, -3.67, -0.57], ["Si", 2.45, 2.53, -1.28], ["Si", -1.83, -3.06, -1.31], ["N", 3.38, -1.38, -1.09]], "-2, not settled": [["N", 1.77, 0.69, -0.14], ["C", -0.72, -0.69, -1.96], ["N", 0.35, -2.07, 0.71], ["N", -0.99, 0.63, -1.96], ["N", -1.09, 0.59, 2.2], ["C", -0.98, -0.54, 2.73], ["N", -1.59, 2.52, 0.48], ["Si", 2.3, 2.25, -0.3], ["N", -1.02, -1.61, -2.83], ["Si", -1.5, 2.26, 2.19], ["N", 1.11, 3.34, 0.47], ["N", -0.8, -1.67, 3.05], ["Si", 0.96, -3.44, -0.14], ["Si", -0.42, 3.6, -0.26], ["N", -3.59, 0.67, 0.06], ["Si", -1.44, 2.15, -2.62]], "-4, not settled": [["N", 1.25, 1.43, 0.29], ["N", 1.31, -1.39, 0.29], ["C", -1.08, -0.12, 2.16], ["N", -0.7, -1.17, -2.1], ["N", -0.93, 1.1, -2.22], ["C", -0.4, -0.02, -2.72], ["Si", 0.97, -2.97, 0.08], ["N", -1.15, -1.29, 2.81], ["N", -1.43, 1.0, 2.81], ["Si", 1.95, 2.87, 0.07], ["N", -0.54, -3.43, 0.85], ["N", -1.87, 3.02, 0.8], ["Si", -0.62, -2.85, -2.37], ["Si", -0.75, -2.87, 2.49], ["Si", -1.6, 2.62, -2.37], ["N", 0.78, -3.47, -1.59]]}}}, "notes": {"on all the methods": ["Charges from +4 to −4 were calculated, in a supercell of 84 atoms whose images lie 10.9 Å apart. There, at one mean-value k-point, away from Γ, VASP relaxed 140 defect structures with PBEsol, and then, with r²SCAN, the best at each charge that the defect held. A relaxation stops, often at its first step in the second functional, once it is predicted to gain under 4 meV more in the first or 8 meV in the second (16 after its first step), and that gain is counted. One that runs out of steps may have up to 50 meV left. The size correction (after Kumagai and Oba) uses a static permittivity of 5.0 to 8.9 by axis. Of the structures in PBEsol, 84 began from random distortions, at charges of +2, +1, 0, −1, −2, −3 and −4, and one of these came to no usable end. Where PBEsol left other forms near the best there, the lowest few were relaxed in r²SCAN too. Last, ten in PBEsol began from the best structure of a nearby charge. That stage, with its finds carried to nearby charges, lowered the first supercell's own state by 0.08 eV at −1, 0.57 eV at −2, 0.52 eV at −3 and 0.59 eV at −4.", "An electron that might trap itself beside it wasn't sought.", "This Zr has no valence electron left to give once the defect's charge is 0, so at +2 the further holes are on the host's atoms.", "Only the nearest neighbours are listed, so longer bonds may be left out.", "Every value leaves out spin–orbit coupling, which in r²SCAN hardly changes the host's gap.", "The host was relaxed with its symmetry kept. On a coarser k-mesh that both codes took, VASP's gap with the supercell's PAW files differs from our DFT code's in HSE06 by +0.001 eV (+0.0%), and in DD-RSH-CAM by +0.026 eV (+0.4%).", "DD-RSH-CAM's share of exact exchange comes from the electronic permittivity in r²SCAN, and wasn't made self-consistent. Fitted to the screening in the random-phase approximation on r²SCAN's bands, its inverse range is 1.31 Å⁻¹.", "The search can still miss a lower structure. In 91 settled defects of a random sample, twelve further random starting structures at each charge that they held lowered the least energy at some Fermi level by over 0.1 eV in 11, in r²SCAN's first supercell. The median of those falls was 0.4 eV (17% of the gap), and the largest 1.9 eV. Counting unstable charges too, 27 of 424 states fell by over 0.1 eV. This record's values include no such further random structures.", "At a charge of −1, the stage with random starts replaced the search's earlier state, for a gain of under 0.5 eV. That earlier state didn't go on to any larger supercell or hybrid, where it could be the lower. ", "To scale any error here, 0.1 eV is 1.7% of this crystal's gap in HSE06. The tests and other runs of ours that the methods' notes cite mostly used earlier builds of the programs."], "on r²SCAN": ["Aligned by the mean electrostatic potential, HSE06's valence-band top lies 0.61 eV below r²SCAN's, and its conduction-band bottom 0.23 eV above r²SCAN's, whose gap is 4.94 eV with the supercell's settings. Unless it is said below, a deep level stays put while those edges move, so its depth changes by that edge's shift.", "With r²SCAN, VASP also relaxed the states that are stable or nearly so in a larger supercell, of 168 atoms whose images lie 13.9 Å apart, and corrected them likewise. That changed their energies by +0.05 eV at +2, −0.07 eV at +1, −0.08 eV at +1 with the hole trapped, −0.05 eV at 0, −0.09 eV at −1, +0.06 eV at −2, −0.12 eV at −3 and −0.27 eV at −4. The results include those changes, while the structures and the relaxation that follows a capture are the first cell's. Any other charge takes the change of the nearest one that was repeated without a trapped carrier. Counting from the valence-band top, the first cell alone gave (+2/+1) unsettled at 0.29 eV; (+1/0) at 2.05 eV; (0/−2) at 4.11 eV; (−2/−4) at 5.39 eV. Not all of that is settled. A still larger cell might move (−1/−2) and (−2/−4) by up to as much again, either way.", "The level (+2/+1) isn't settled, since if the localised hole comes out too deep, it comes out too near the valence band. The crossing (+2/0) doesn't depend on that, and lies 1.12 eV above the valence-band top. At the level (+1/0) the hole is localised on a pair of N that were 2.89 Å apart. Its energy is taken from the orbital that it empties, in the distorted cell with that orbital filled, since r²SCAN would spread it out, and moves with the valence-band top from r²SCAN to HSE06.", "At a charge of 0, it has 2 N at 1.88 Å, where C had 2 N at 1.20 Å, and lies 1.5 Å off the site. At a charge of −1, with one unpaired electron and 59% of the atoms' spin on one C, it has 2 N at 1.91 Å, where C had 2 N at 1.20 Å, and lies 1.4 Å off the site. At a charge of +2, it has 2 N at 1.84 to 2.16 Å, where C had 2 N at 1.20 Å, and lies 1.9 Å off the site, and one N atom has moved 1.4 Å off its site, and two N have formed a bond of 1.61 Å. At a charge of −2, it has 3 N at 1.91 to 2.29 Å and 1 C at 2.20 Å, where C had 2 N at 1.20 Å, and lies 1.8 Å off the site, and one N atom has moved 1.5 Å away from the defect's site. At a charge of −4, it has 2 N at 1.93 Å, where C had 2 N at 1.20 Å, and lies 1.5 Å off the site, and 2 C atoms have moved 1.0 Å off their sites. At a charge of +1 the defect has the localised hole. It is shared by two N, which close from 2.89 to 2.72 Å and hold 41% of its orbital each.", "By these energies the crystal can't form from N₂ at 1000 K and 1 bar (−1.03 eV for N), so, of the growths that its competing phases allow, the one that needs the least of that gas is taken, whether or not it is the best. These energies put the crystal 82 meV per atom above its competing phases of other formulas, so it is taken as level with them, which narrows the chemical potentials' range or fixes them.", "At a charge of +1 the defect can capture an electron from the conduction-band bottom, which frees 3.70 eV. The atoms then move, by 1.6 amu^½ Å in mass-weighted distance, and give 0.67 eV to phonons, so the emission peaks at 3.03 eV. Of that relaxation, 0.26 eV is the correction for the cell's size, mostly for the ions' polarisation beyond it. The motion and its forces are only those within the cell. By the forces that set off that motion, the phonons' mean energy is 92 meV, and so the Huang–Rhys factor is 7.3. That makes the band 0.58 eV wide at half its height in the cold, and 0.60 eV at 300 K. The two states' parabolas cross 3.4 eV up, which is the classical barrier to capture without light. Any error in HSE06's gap passes into these energies. Stiff modes rule the phonons' mean energy, so the Huang–Rhys factor is a lower bound. This isn't the light of a transition within Zr's own d or f shells, which wasn't calculated. The electron is taken from its band's edge, though by this method it first traps itself in this crystal, by 1.38 eV, which would lower the zero-phonon line by as much. In our tests of an earlier version of this method in GaN, emission peaks were 0.15 to 0.9 eV too low, or 4 to 26% of its gap.", "Where Zr has a partly filled d or f shell, its levels are less sure, since r²SCAN misplaces such a shell. The search stops at a charge of −4, though the defect may have room for more electrons. So a level may be missing, and the formation energy too high where the Fermi level is high.", "At a charge of −1, but for the move of the conduction-band bottom to HSE06's, electrons are bound hardly more deeply than in the perfect crystal, if at all, and may lie on the host. So that charge isn't counted. By this method a hole also traps itself in the perfect crystal, by 0.30 eV, so no more than the rest of its depth binds it to the defect. Whether a charge more negative than 0 is stable isn't known, since that turns on an energy that this method can't give.", "These numbers aren't settled, and are only for information. With the Fermi level at the valence-band top, the formation energy came out at 8.39 eV at a charge of −1, 12.55 eV at −2, 17.82 eV at −3 and 23.01 eV at −4. Counted from the valence-band top, the runs put the level (+2/+1) at 0.17 eV, the level (0/−1) at 4.16 eV, the level (−1/−2) at 4.17 eV and the level (−2/−4) at 5.23 eV.", "No growth is in equilibrium with so unstable a crystal. ", "The supercell's shape and volume were held, and the strain around this Zr reaches its images, so the formation energies may be too high or too low.", "HSE06 often makes so wide a gap too narrow, by a few tenths of an eV or, in the widest, by over 2 eV, so levels may lie further from one edge or both than is given, and one just inside the true gap may be missed. The edges' error also passes into the formation energies of charged states, and of those with a shallow or localised carrier.", "The chemical potentials rest on energies at 0 K in r²SCAN, by our DFT code, of the elements, the host and any competing phases, each relaxed within its symmetry and searched for lower magnetic states in small cells. Those phases were picked from lists of known and predicted crystals by earlier calculations and learned potentials' estimates, so one may have been missed. Unmeasured cells that seem to be only the host with a little of the guest weren't counted.", "The formation energy depends only on the difference between the two chemical potentials, and other pairs may give the same.", "The potentials depend on a compound of which our lists have no measured structure. If it isn't really so stable, the defect would usually cost less."], "on HSE06": ["Our DFT code then relaxed the perfect cell and ten of the defect's structures in HSE06, on the same lattice. The perfect cell's atoms moved by up to 0.01 Å, which gained 0.07 eV, and the defect's structures were given the same moves beforehand. The valence-band top and the gap of 5.78 eV are HSE06's by our DFT code for the crystal's own cell, whose atoms were relaxed likewise, but on a k-mesh and with its symmetry kept. That widened the gap by 0.01 eV.", "The study in r²SCAN has these doubts. At a charge of −1, but for the move of the conduction-band bottom to HSE06's, electrons are bound hardly more deeply than in the perfect crystal, if at all, and may lie on the host. So that charge isn't counted. By this method a hole also traps itself in the perfect crystal, by 0.30 eV, so no more than the rest of its depth binds it to the defect. Whether a charge more negative than 0 is stable isn't known, since that turns on an energy that this method can't give. The hybrid started only from its structures, so a level beside a charge of −1 isn't settled here either.", "At each structure's end our DFT code searched for a lower electronic state, with the net spin free. The atoms were held in that search, so it can miss a state that is lower only once they have moved. For the states that count it found none more than 0.03 eV lower.", "With r²SCAN, VASP also relaxed the states that are stable or nearly so in a larger supercell, of 168 atoms whose images lie 13.9 Å apart, and corrected them likewise. That changed their energies by +0.05 eV at +2, −0.08 eV at +1, −0.05 eV at 0, −0.09 eV at −1, +0.06 eV at −2, −0.12 eV at −3 and −0.27 eV at −4. HSE06 wasn't run in that cell, and its energies at those charges are given the same changes. A still larger cell might move a level by up to as much again, either way. Any other charge takes the change of the nearest one that was repeated without a trapped carrier. Where its own hole is spread and not trapped, that state takes the change of the one without it.", "As the Fermi level rises through the gap, the defect's charge seems to go from +2 to +1, then 0, then −2, then −4. (+2/+1) lies 0.66 eV above the valence-band top and 5.12 eV below the conduction-band bottom. (+1/0) lies 1.62 eV above the valence-band top and 4.16 eV below the conduction-band bottom. (0/−2) isn't settled, and came out 4.15 eV above the valence-band top and 1.63 eV below the conduction-band bottom. It takes more than one electron at once, but there the charge −1 lies 0.07 eV higher, so near that a negative U isn't shown. (−2/−4) isn't settled, and came out 5.24 eV above the valence-band top and 0.54 eV below the conduction-band bottom. It takes more than one electron at once (negative U), and there the charge −3 lies 0.13 eV higher.", "Counting from the valence-band top, the study from r²SCAN's energies, in HSE06's gap of 5.77 eV on r²SCAN's structure, has (+2/+1) unsettled at 0.17 eV; (+1/0) at 2.07 eV; (0/−1) at 4.16 eV; (−1/−2) at 4.17 eV; (−2/−4) at 5.23 eV. That study's energy at a charge of +1 isn't plain r²SCAN's, whose self-interaction tends to spread a carrier. The trapped hole's energy is taken from its orbital, as calculated in the same structure without that carrier. Not all of that study's levels are settled.", "At a charge of 0, it has 2 N at 1.86 Å, where C had 2 N at 1.20 Å, and lies 1.5 Å off the site. At a charge of +1, with one unpaired electron and 75% of the atoms' spin on two N, it has 2 N at 1.89 Å, where C had 2 N at 1.20 Å, and lies 1.6 Å off the site. At a charge of +2, it has 2 N at 1.82 to 2.16 Å, where C had 2 N at 1.20 Å, and lies 1.9 Å off the site, and one N atom has moved 1.4 Å off its site, and two N have formed a bond of 1.58 Å. At a charge of −2, it has 3 N at 1.89 to 2.27 Å and 1 C at 2.19 Å, where C had 2 N at 1.20 Å, and lies 1.8 Å off the site, and one N atom has moved 1.5 Å away from the defect's site. At a charge of −4, it has 2 N at 1.92 Å, where C had 2 N at 1.20 Å, and lies 1.5 Å off the site, and 2 C atoms have moved 1.0 Å off their sites.", "The defect's own relaxation in HSE06 gained 0.22 eV at +3, 0.04 eV at +2, 0.02 eV at +1, 0.04 eV at 0, 0.03 eV at −1, 0.03 eV at −2, 0.02 eV at −3 and 0.02 eV at −4. With self-interaction taken out, the study in r²SCAN traps a hole 2.07 eV from the valence-band top, at a charge of +1. Methods can differ by half an eV or more on such a carrier, even on one structure.", "The following capture's numbers are only for information, and aren't settled, since one of its two states isn't counted as stable. At a charge of −2 the defect can capture a hole from the valence-band top, which frees 4.08 eV. Of that relaxation, 0.15 eV is the correction for the cell's size, mostly for the ions' polarisation beyond it. The motion and its forces are only those within the cell. An atom moves by 1.5 Å or more, even to the nearest copy of the final structure. By the forces that set off that motion, the phonons' mean energy is 93 meV, and so the Huang–Rhys factor is 14. That makes the band 0.82 eV wide at half its height in the cold, and 0.85 eV at 300 K. The two states' parabolas cross 1.4 eV up, which is the classical barrier to capture without light. Any error in HSE06's gap passes into these energies. This capture is at the level (−1/−2), 4.08 eV above the valence-band top and 1.71 eV below the conduction-band bottom. That isn't among the levels above, since the state at a charge of −1 misses being stable by 0.07 eV where it comes nearest. In that state, with one unpaired electron and 55% of the atoms' spin on one C, it has 2 N at 1.89 Å, where C had 2 N at 1.20 Å, and lies 1.4 Å off the site.", "Where Zr has a partly filled d or f shell, its levels are less sure, since its starting structures and spins come from semilocal functionals, and a hybrid too can misplace such a shell. The search stops at a charge of −4, though the defect may have room for more electrons. So a level may be missing where the Fermi level is high.", "In the study in r²SCAN, the last hole at a charge of +2 is bound hardly more deeply, if at all, than one that traps itself in the perfect crystal, which gains 0.30 eV with its self-interaction avoided. So it may belong or pass to the host, and that charge may not be stable. HSE06 often makes so wide a gap too narrow, by a few tenths of an eV or, in the widest, by over 2 eV, so levels may lie further from one edge or both than is given, and one just inside the true gap may be missed.", "The search can miss holes that are trapped on separate anions, and the hybrid was given a further start for them only where its notes say so, on one choice of atoms. So a state with several holes may lie lower than any here, by some tenths of an eV or more, which would move or add levels on the valence band's side."], "on DD-RSH-CAM": ["Our DFT code then relaxed the perfect cell and ten of the defect's structures in DD-RSH-CAM, on the same lattice. The perfect cell's atoms moved by up to 0.05 Å, which gained 0.36 eV, and the defect's structures were given the same moves beforehand. The valence-band top and the gap of 7.46 eV are DD-RSH-CAM's by our DFT code for the crystal's own cell, whose atoms were relaxed likewise, but on a k-mesh and with its symmetry kept. That widened the gap by 0.04 eV. DD-RSH-CAM's share of exact exchange falls from 100% at short range to 30% at long range, which is the inverse of the crystal's electronic permittivity, and is half way between at 0.4 Å.", "The study in r²SCAN has these doubts. At a charge of −1, but for the move of the conduction-band bottom to HSE06's, electrons are bound hardly more deeply than in the perfect crystal, if at all, and may lie on the host. So that charge isn't counted. By this method a hole also traps itself in the perfect crystal, by 0.30 eV, so no more than the rest of its depth binds it to the defect. Whether a charge more negative than 0 is stable isn't known, since that turns on an energy that this method can't give. The hybrid started only from its structures, so a level beside a charge of −1 isn't settled here either.", "At each structure's end our DFT code searched for a lower electronic state, with the net spin free. The atoms were held in that search, so it can miss a state that is lower only once they have moved. For the states that count it found none more than 0.03 eV lower.", "With r²SCAN, VASP also relaxed the states that are stable or nearly so in a larger supercell, of 168 atoms whose images lie 13.9 Å apart, and corrected them likewise. That changed their energies by +0.05 eV at +2, −0.08 eV at +1, −0.05 eV at 0, −0.09 eV at −1, +0.06 eV at −2, −0.12 eV at −3 and −0.27 eV at −4. DD-RSH-CAM wasn't run in that cell, and its energies at those charges are given the same changes. A still larger cell might move a level by up to as much again, either way. Any other charge takes the change of the nearest one that was repeated without a trapped carrier. Where its own hole is spread and not trapped, that state takes the change of the one without it.", "As the Fermi level rises through the gap, the defect's charge seems to go from +3 to +2, then +1, then 0, then −1, then −2, then −4. (+3/+2) lies 0.08 eV above the valence-band top and 7.38 eV below the conduction-band bottom. (+2/+1) lies 1.37 eV above the valence-band top and 6.09 eV below the conduction-band bottom. (+1/0) lies 2.61 eV above the valence-band top and 4.85 eV below the conduction-band bottom. (0/−1) isn't settled, and came out 5.17 eV above the valence-band top and 2.29 eV below the conduction-band bottom. (−1/−2) isn't settled, and came out 5.34 eV above the valence-band top and 2.11 eV below the conduction-band bottom. (−2/−4) isn't settled, and came out 6.20 eV above the valence-band top and 1.26 eV below the conduction-band bottom. It takes more than one electron at once (negative U), and there the charge −3 lies 0.14 eV higher.", "Counting from the valence-band top, the study from r²SCAN's energies, in HSE06's gap of 5.8 eV, has (+2/+1) unsettled at 0.17 eV; (+1/0) at 2.07 eV; (0/−1) at 4.16 eV; (−1/−2) at 4.17 eV; (−2/−4) at 5.23 eV. That puts (+1/0) 3.70 eV, (0/−1) 1.62 eV, (−1/−2) 1.60 eV and (−2/−4) 0.55 eV below HSE06's conduction-band bottom. That study's energy at a charge of +1 isn't plain r²SCAN's, whose self-interaction tends to spread a carrier. The trapped hole's energy is taken from its orbital, as calculated in the same structure without that carrier. Not all of that study's levels are settled.", "At a charge of 0, it has 2 N at 1.85 Å, where C had 2 N at 1.19 Å, and lies 1.5 Å off the site. At a charge of +1, with one unpaired electron and 61% of the atoms' spin on one N, it has 2 N at 1.81 to 1.96 Å, where C had 2 N at 1.19 Å, and lies 1.5 Å off the site. At a charge of −1, with one unpaired electron and 57% of the atoms' spin on one C, it has 2 N at 1.88 Å, where C had 2 N at 1.19 Å, and lies 1.3 Å off the site. At a charge of +2, it has 2 N at 1.80 to 2.19 Å, where C had 2 N at 1.19 Å, and lies 1.9 Å off the site, and one N atom has moved 1.3 Å away from the defect's site, and two N have formed a bond of 1.57 Å. At a charge of −2, it has 2 N at 1.88 to 2.19 Å and 1 C at 2.19 Å, where C had 2 N at 1.19 Å, and lies 1.7 Å off the site, and one N atom has moved 1.4 Å away from the defect's site.", "The defect's own relaxation in DD-RSH-CAM gained 0.55 eV at +3, 0.24 eV at +2, 0.20 eV at +1, 0.24 eV at 0, 0.20 eV at −1, 0.26 eV at −2, 0.19 eV at −3 and 0.18 eV at −4. With self-interaction taken out, the study in r²SCAN traps a hole 2.07 eV from the valence-band top, at a charge of +1. Methods can differ by half an eV or more on such a carrier, even on one structure.", "At a charge of +1 the defect can capture an electron from the conduction-band bottom, which frees 4.85 eV. The atoms then move, by 1.6 amu^½ Å in mass-weighted distance, and give 0.96 eV to phonons, so the emission peaks at 3.89 eV. Of that relaxation, 0.27 eV is the correction for the cell's size, mostly for the ions' polarisation beyond it. The motion and its forces are only those within the cell. By the forces that set off that motion, the phonons' mean energy is 91 meV, and so the Huang–Rhys factor is 10. That makes the band 0.70 eV wide at half its height in the cold, and 0.72 eV at 300 K. The two states' parabolas cross 4.0 eV up, which is the classical barrier to capture without light. Any error in DD-RSH-CAM's gap passes into these energies. Stiff modes rule the phonons' mean energy, so the Huang–Rhys factor is a lower bound. This isn't the light of a transition within Zr's own d or f shells, which wasn't calculated. This hybrid's light, as it's calculated here, wasn't checked against measurement.", "Where Zr has a partly filled d or f shell, its levels are less sure, since its starting structures and spins come from semilocal functionals, and a hybrid too can misplace such a shell. That near the valence-band top, and at so high a charge, (+3/+2) may not lie in the gap at all, given the error of the correction for the cell's size. The search stops at a charge of −4, though the defect may have room for more electrons. So a level may be missing where the Fermi level is high.", "In the study in r²SCAN, the last hole at a charge of +2 is bound hardly more deeply, if at all, than one that traps itself in the perfect crystal, which gains 0.30 eV with its self-interaction avoided. So it may belong or pass to the host, and that charge may not be stable.", "The search can miss holes that are trapped on separate anions, and the hybrid was given a further start for them only where its notes say so, on one choice of atoms. So a state with several holes may lie lower than any here, by some tenths of an eV or more, which would move or add levels on the valence band's side."]}, "run_times": ["HSE06 single point, with a search for lower states, in our DFT code, 2 runs (84 atoms): 245 to 262 s each on 8 vCPUs (AMD EPYC).", "HSE06 relaxation, with a search for lower states, in our DFT code, 11 runs (84 atoms): 236 to 2,612 s each on 8 vCPUs (AMD EPYC, Intel Xeon).", "HSE06 band edges of the host in our DFT code (14 atoms): 15 s on 16 vCPUs (AMD EPYC).", "HSE06 relaxation of the host's own cell in our DFT code (14 atoms): 46 s on 8 vCPUs (Intel Xeon).", "HSE06 band edges of the host in our DFT code (14 atoms): 40 s on 8 vCPUs (AMD EPYC).", "DD-RSH-CAM single point, with a search for lower states, in our DFT code, 2 runs (84 atoms): 189 to 283 s each on 8 vCPUs (AMD EPYC).", "DD-RSH-CAM relaxation, with a search for lower states, in our DFT code, 11 runs (84 atoms): 471 to 7,033 s each on 8 vCPUs (AMD EPYC, Intel Xeon).", "DD-RSH-CAM band edges of the host in our DFT code (14 atoms): 22 s on 16 vCPUs (AMD EPYC).", "DD-RSH-CAM relaxation of the host's own cell in our DFT code (14 atoms): 86 s on 8 vCPUs (AMD EPYC).", "DD-RSH-CAM band edges of the host in our DFT code (14 atoms): 120 s on 8 vCPUs (Intel Xeon).", "HSE06 single point of a reference in our DFT code, 2 runs (2 to 4 atoms): 26 to 71 s each on 8 vCPUs (AMD EPYC, Intel Xeon).", "r²SCAN single point, with a search for lower states, in our DFT code, 7 runs (84 atoms): 35 to 120 s each on 8 vCPUs (AMD EPYC, Intel Xeon).", "r²SCAN single point of a reference in our DFT code, 2 runs (2 to 4 atoms): 4 to 12 s each on 8 vCPUs (AMD EPYC, Intel Xeon).", "G₀W₀ of the host in our DFT code (14 atoms): 20 s on 16 vCPUs (Intel Xeon).", "G₀W₀ of a doped supercell in our DFT code, 3 runs (84 atoms): 119 to 196 s each on 16 vCPUs (Intel Xeon)."]}